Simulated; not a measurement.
{"formula": "Ba2Mg2SnSi", "space_group": "P4mm", "property": "band gap", "method": {"name": "HSE06, without phonons or spin–orbit coupling, but for the values that name the coupling", "program": "dft", "known_error": "In our tests HSE06 closed several narrow gaps, of up to 0.3 eV, and an optical one of 0.75 eV. A zero can also be false where the real crystal has a lower symmetry."}, "values": {"band_gap_eV": 0.0, "band_gap_with_spin_orbit_eV": 0.0}, "structure": {"cell": {"a": 4.794, "c": 8.041}, "sites": [["Ba", "1a", 0, 0, 0], ["Ba", "1b", 0.5, 0.5, 0.3278], ["Mg", "2c", 0.5, 0, 0.6777], ["Sn", "1a", 0, 0, 0.4592], ["Si", "1b", 0.5, 0.5, 0.8723]], "relaxed_in": "r²SCAN", "starting_structure": "a calculated one from the Open Quantum Materials Database"}, "ground_state": {"method": "r²SCAN", "program": "dft", "energy_above_hull_meV_per_atom": 16, "band_gap_eV": 0.0, "band_gap_with_spin_orbit_eV": 0.0, "magnetic_order": "none"}, "notes_on_the_results": {"notes": ["The valence and conduction bands overlap, by at least 0.42 eV.", "When HSE06 is made self-consistent with spin–orbit coupling, any gap is still under 0.05 eV."]}, "run_times": {"this_property": ["HSE06 single point with band energies (6 atoms, 108 k-points, bands at 5 k-points): 19 s on 16 vCPUs (AMD EPYC).", "HSE06+SOC single point with band energies (6 atoms, 108 k-points, bands at 2 k-points): 2.5 min on 16 vCPUs (AMD EPYC).", "Together these used 45 vCPU-minutes."]}}